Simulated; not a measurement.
{"formula": "K4BaNp3O12", "space_group": "Im-3m", "property": "magnetic ground state among collinear orders", "method": {"name": "r²SCAN+U (U = 1 eV on Np)", "program": "dft", "known_error": "Our tests don't give its error for the magnetic order of a compound of Np or Pu, and it can choose the wrong order, or give one to a crystal that really has none."}, "notes": ["The moments are spins alone, and a site's is that within a sphere whose radius is about 0.4 of its atom's shortest bond.", "A label such as O2 counts that element's sites, in the structure's order.", "The values with spin–orbit coupling rest on a further run, with no atom moved and the spins started along c. All the others leave it out. A small change in an actinide's spin doesn't show that the coupling matters little.", "The moments on neptunium are the spins alone, without the orbital moment, which opposes the spin and is usually as large or larger. The real moments on neptunium, and their order, may be quite different, or they may vanish.", "With spin–orbit coupling a gap in r²SCAN+U is usually too narrow, so it needn't be nearer the real one than the gap without."], "caution": "Some of these results are doubtful; see the notes after them.", "values": {"magnetic_order": "antiferromagnetic", "kind_of_order_is_decided_in_this_method": true, "net_moment_μB_per_formula_unit": 0.0, "site_moments_μB": {"Np": [0.95, -0.95], "O2": [0.04, -0.04]}, "with_spin_orbit": {"sizes_of_spin_moments_μB": {"Np": 0.88}}, "without_it_on_the_same_k_points": {"sizes_of_spin_moments_μB": {"Np": 0.95}}, "list_of_orders": [{"order": "the ground state's order (spins opposed in all of the Np–Np pairs at 4.38 Å)", "energy_meV_per_magnetic_atom": -14.7}, {"order": "spins opposed in 2/3 of the Np–Np pairs at 4.38 Å", "energy_meV_per_magnetic_atom": -9.7}, {"order": "spins opposed in 1/3 of the Np–Np pairs at 4.38 Å", "energy_meV_per_magnetic_atom": -5.0}, {"order": "parallel spins", "energy_meV_per_magnetic_atom": 0}]}, "structure": {"cell": {"a": 8.762}, "sites": [["K", "8c", 0.25, 0.25, 0.25], ["Ba", "2a", 0, 0, 0], ["Np", "6b", 0, 0.5, 0.5], ["O", "12d", 0.25, 0, 0.5], ["O", "12e", 0.2851, 0, 0]], "relaxed_in": "r²SCAN+U (U = 1 eV on Np)", "starting_structure": "a calculated one from the Alexandria database"}, "ground_state": {"method": "r²SCAN+U", "program": "dft", "energy_above_hull_meV_per_atom": 41}, "notes_on_the_results": {"notes": ["By their coarse meshes of k-points, the list's energies can be several meV off.", "Spins are opposed in all of the Np–Np pairs at 4.38 Å and in none at 6.20 Å. The spins form alternating (111) layers, 2.5 Å apart. The pairs that O bridges at over 140° are Np–O–Np at 4.38 Å (180°), all opposed.", "This is the lowest state found from five collinear starts. The list's distances and energies, per Np, are from rougher runs with fewer k-points, on the structure relaxed from parallel spins. With the full k-points, and relaxed only where that promised a gain, this state lies 14.6 meV per Np below parallel spins. Relaxing this order promised next to no gain, so its structure is the one to which the parallel start relaxed. The list leaves out the state without moments, which lies at +898.", "The electrons with a U may settle in several states, and this is the lowest that a search found in this cell.", "The ground state's band edges weren't searched for again with spin–orbit coupling, so its gap with that may be too wide."]}}